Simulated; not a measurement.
{"film": "amorphous In–Ga–Zn oxide (In:Ga:Zn = 5:1:6)", "defect": "one added H", "method": "Plane-wave PAW DFT in VASP 6.6.1, with the potentials In_d, Ga_d_GW, Zn, O and H, at 450 eV, in a periodic amorphous cell of about 72 metal atoms, made self-consistent at the one k-point (¼, ¼, ¼). Each run begins with a rough one in PBEsol, which in a charged cell gives a BRMIX warning, as it starts from neutral atoms. Every run is a single point at a structure that r²SCAN relaxed in our DFT code, in a cell that a learned potential had quenched. A defect's structure is a minimum from a search about one site. It needn't be the lowest there, nor its charge the stable one. The cell has one defect for about 100 O, and a uniform background cancels any charge. Its O are matched to the perfect film's by the least movement, which also names any vacant site, and a distance from the defect is from the nearest of that site and its H. r²SCAN and LAK are meta-GGAs, and HSE06 is a screened hybrid. A shift is a core electron's binding energy, as XPS sees it, less its element's mean in the perfect cell. An initial-state shift has no hole, and is that of the depth of r²SCAN's 1s level, for the metals too. A shift with the hole comes from the cost in total energy of taking an electron from one atom's O 1s, In 3d, Ga 2p or Zn 2p shell and out of the cell, while the valence electrons relax, without spin, and the atoms and the other core electrons are held. That cost less the 1s level's depth is set against its mean over eight O, or two atoms of that metal, drawn at random from the perfect cell, and the difference is added to the initial-state shift. A defect's cell is aligned with the perfect one on the levels of the half of the atoms that lie furthest from the defect. The atoms described are any hydroxyl's O, the nearest metal to any H on metal and, where electrons are trapped, the nearby metal or pair of metals whose spheres gain most s electrons in r²SCAN. Beside an H, those must also match the metals that hold the electrons in our DFT code. If that leaves no O or no metal, the most changed one is added, which is that within 4 Å whose 1s level the defect moves most, up or down. In, Ga and Zn count as bonded to O within 2.65, 2.35 and 2.5 Å, and to H within 2.45, 2.2 and 2.25, and H to O within 1.3.", "film's_making": "The film is modelled by 7 cubic, periodic and stoichiometric cells of 162 atoms, with no surface and no hydrogen of their own. A learned potential cooled each from a melt, at 10 K/ps from 1,900 to 700 K, at no pressure. 1 more of this film's cells was dropped for beginning to crystallise. r²SCAN relaxed the cells to zero pressure, though a cube keeps a shear stress of about 1 GPa, and aged them: it put a vacancy (neutral, and +2) or a proton at each O, or a hydride beside each metal atom, relaxed, undid that and relaxed again, and kept any form that was over 0.04 eV lower with no O–O or metal–metal bond. A wider search can still find lower ones. A sputtered or ALD film isn't made so, and its structure may differ.", "known_errors": "An initial-state shift can have the wrong sign beside a defect: in our first 450 or so defects, r²SCAN's hole added 0.4 to 1.0 eV at a hydroxyl, and took 0.3 to 1.0 eV from a metal with trapped electrons, 0.2 ± 0.1 from a hydride's metal and 0.1 ± 0.2 from an O beside a vacancy. Beside a charged defect that was alone, with no free carriers, the shifts would be roughly 0.2 eV higher for each positive charge and lower for each negative one, which can be 100% of them, and that isn't added. The few drawn atoms leave the zero of the shifts with a hole unsure by about 0.04 eV, or 8% of a shift of 0.5 eV. In five defects' cells, a cutoff of 600 eV or four k-points moved r²SCAN's shifts by at most 0.01 eV, or 2% of their mean size. Between gases, such shifts were within about 5% of those of PySCF with all electrons, though each metal had only two or three gases. No larger cell was tried, and no second code has repeated a film.", "lab_check": "Against hydroxyls' measured O 1s shifts in eight crystalline hydroxides and oxyhydroxides, r²SCAN's were 14% (0.16 eV) off on average, mostly too small, which passes our bar of 25%. LAK's and HSE06's were 12% off. In amorphous InGaZnO₄, ZnGa₂O₄ and ZnAl₂O₄, seven separations of O 1s from a metal's line, less the same in that metal's own oxide, were 92% (0.23 eV) off in r²SCAN, which misses that bar, though the sources themselves scatter by 0.1 to 0.3 eV. The shifts of metal–metal bonds in GaSe and InSe had the right sign and were 33% too small, but are too few for a test. No shift at a vacancy or a hydride was checked.", "series": "XPS shifts: added H atoms in amorphous In–Ga–Zn oxide (In:Ga:Zn = 5:1:6)", "cell": {"name": "cell 1, site 103", "atoms_with_no_defect": "In30 Ga6 Zn36 O90", "side_Å": 12.66, "film's_density_g/cm³": 6.14}, "charge": "+1", "hydrogen_is": "a hydroxyl", "atoms_within_4_Å_of_the_defect_or_described_below,_by_their_numbers_in_this_cell,_xyz_in_Å": "H 162: 0.00 0.00 0.00; O 110: -0.25 0.92 -0.13; O 135: 1.26 -2.02 0.00; Zn 69: -0.51 -2.53 -0.34; Zn 41: -0.59 1.78 1.84; In 29: 1.53 2.08 -0.49; O 145: 0.57 0.27 2.55; Zn 50: -2.34 1.36 -0.49; O 72: 2.34 0.27 -1.47; Zn 36: 1.28 -1.26 -2.14; Zn 46: 1.35 -1.72 1.91; O 111: -2.33 -1.75 0.17; O 114: -2.50 0.96 1.52; O 113: -2.07 0.53 -2.27; O 160: -0.51 -2.17 -2.28; Ga 34: -2.68 -0.84 1.76; Zn 51: -0.36 1.24 -3.10; O 103: 0.60 3.17 1.14; Zn 43: -3.09 -1.04 -1.63; O 126: 0.56 2.75 -2.33; O 144: 3.13 1.59 1.08; In 23: 3.91 -0.12 0.11; O 77: 0.54 -0.31 -3.89", "about_this_form": ["The film doesn't go back once this defect is undone, so its changes include a lasting rearrangement."], "atoms": [{"line": "O 1s of atom 110", "is": "a hydroxyl's O", "neighbours_(and_how_many_O_each_metal_has)": "In at 2.16 Å (6 O), Zn at 2.16 Å (5 O), Zn at 2.18 Å (5 O); H at 0.966 Å", "from_the_defect_Å": 0.97, "in_the_perfect_film": "Zn at 1.96 Å (4 O), Zn at 2.06 Å (5 O), Zn at 2.10 Å (5 O), In at 2.15 Å (6 O)", "moved_from_there_Å": 0.19, "initial-state_shift_in_r²SCAN_eV": 0.41, "of_which_the_change_from_the_perfect_film_eV": 0.85, "shift_with_the_hole_eV": {"r²SCAN": 1.22, "LAK": 1.37, "HSE06": 1.23}}, {"line": "Zn 2p of atom 46", "is": "the most changed metal within 4 Å", "neighbours": "O at 1.94, 1.95, 1.97 and 2.23 Å; nearest metal Zn at 3.03 Å", "from_the_defect_Å": 2.9, "in_the_perfect_film": "O at 1.91, 1.97, 1.98 and 2.22 Å; nearest metal Zn at 2.97 Å", "moved_from_there_Å": 0.1, "initial-state_shift_in_r²SCAN_eV": 0.11, "of_which_the_change_from_the_perfect_film_eV": 0.14, "shift_with_the_hole_eV": {"r²SCAN": 0.12, "LAK": 0.15, "HSE06": 0.13}}], "other_atoms_within_4_Å": {"columns": "the atom (and its neighbours), its distance from the defect in Å, its initial-state shift in r²SCAN, and the change in that from the perfect film, in eV", "rows": ["O 135 (Zn4) 2.38 -0.02 0.46", "Zn 69 (4 O) 2.61 0.20 0.14", "Zn 41 (5 O) 2.63 -0.01 0.07", "In 29 (6 O) 2.63 0.01 -0.02", "O 145 (In2Zn2) 2.63 0.20 0.05", "Zn 50 (5 O) 2.75 -0.22 0.04", "O 72 (In2Zn2) 2.77 0.13 -0.01", "Zn 36 (5 O) 2.79 -0.20 -0.14", "O 111 (GaZn3) 2.92 1.11 0.04", "O 114 (InGaZn2) 3.08 0.40 0.04", "O 113 (Zn4) 3.12 -0.08 0.02", "O 160 (InZn3) 3.19 -0.32 -0.04", "Ga 34 (4 O) 3.32 0.37 0.04", "Zn 51 (4 O) 3.36 -0.02 -0.07", "O 103 (In2Zn) 3.42 -0.49 -0.03", "Zn 43 (4 O) 3.64 0.18 -0.03", "O 126 (InZn3) 3.64 0.41 -0.03", "O 144 (In4) 3.67 0.49 -0.04", "In 23 (6 O) 3.91 0.20 -0.03", "O 77 (In2Zn2) 3.94 0.18 -0.03"]}, "initial-state_shifts_in_r²SCAN_of_the_cell's_89_O_other_than_a_hydroxyl's": {"mean_change_from_the_perfect_film_of_the_11_within_4_Å_eV": 0.04, "greatest_eV": {"here": 1.11, "at_the_same_sites_in_the_perfect_film": 1.07}, "number_over_+0.8_eV": {"here": 3, "at_the_same_sites_in_the_perfect_film": 1}}, "rough_addition_to_the_shifts_beside_the_defect_if_it_were_alone,_with_no_background_or_free_carriers,_as_a_point_charge_in_the_film's_calculated_static_permittivity_eV": 0.2, "mean_seconds_for_one_hole_on_16_vCPUs,_with_the_last_two_starting_from_r²SCAN's_orbitals": {"the start in PBEsol": 186, "r²SCAN": 384, "LAK": 492, "HSE06": 2377}, "run_times": ["r²SCAN ground state, with core levels and field gradients, in VASP, 2 runs (162 to 163 atoms): 692 to 756 s each on 16 vCPUs (AMD EPYC).", "single points with a core hole in r²SCAN, then LAK, then HSE06, in VASP, 2 runs (163 atoms): 3,412 to 3,468 s each on 16 vCPUs (AMD EPYC, Intel Xeon).", "LAK ground state, with core levels and field gradients, in VASP (163 atoms): 735 s on 16 vCPUs (AMD EPYC).", "HSE06 ground state, with core levels and field gradients, in VASP (163 atoms): 3,005 s on 16 vCPUs (AMD EPYC)."]}